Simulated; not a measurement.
{"formula": "RbMgCoCl5", "space_group": "C2/c", "property": "electric field gradients and quadrupole couplings", "method": {"name": "r²SCAN+U+rVV10 (U = 2.3 eV on Co)", "program": "dft", "known_error": "In our tests on 74 crystals, none a known magnet or with a U, 83 quadrupole couplings lay typically 10% from the measured ones, but small ones can be far off, and in four salts with nearly degenerate d orbitals Fe's Mössbauer splittings were mostly 1.6 to 3 times too large."}, "notes": ["The gradients are for atoms at rest. Vzz is the tensor's principal value of largest size. A coupling is the size of eQVzz/h, for the isotope's tabulated quadrupole moment Q (Stone, IAEA, INDC(NDS)-0833, 2021). A site's number counts its element's sites in the structure's order.", "The gradients are those of the magnetic state, whose order, uneven filling of the orbitals or slight distortion can give a site a gradient or an asymmetry that the structure's symmetry forbids. Where it makes a site's atoms differ, the largest is given. An NQR line leaves out the hyperfine field of that order, which would split it.", "The remaining notes are on the crystal's structure and ground state.", "In our tests on five chlorides and bromides, the gap in r²SCAN with a U was up to 1.5 eV too narrow.", "r²SCAN+U+rVV10 can choose the wrong magnetic order, or give one to a crystal that really has none."], "caution": "The crystal's structure or ground state is in some doubt; see the notes after the results.", "structure": {"cell": {"a": 8.58, "b": 11.482, "c": 9.053, "beta": 111.41}, "sites": [["Rb", "4e", 0, 0.3457, 0.25], ["Mg", "4a", 0, 0, 0], ["Co", "4e", 0, 0.6883, 0.25], ["Cl", "4e", 0, 0.0676, 0.25], ["Cl", "8f", 0.1094, 0.2002, 0.6039], ["Cl", "8f", 0.1931, 0.4235, 0.9401]], "relaxed_in": "r²SCAN+U+rVV10 (U = 2.3 eV on Co)", "starting_structure": "a calculated one from the Alexandria database"}, "values": {"sites": {"Rb": {"Vzz_1e21_V_per_m2": 4.2, "asymmetry": 0.22, "isotope": "87Rb", "quadrupole_coupling_size_MHz": 13.6, "highest_NQR_line_MHz": 6.83}, "Mg": {"Vzz_1e21_V_per_m2": -1.59, "asymmetry": 0.65, "isotope": "25Mg", "quadrupole_coupling_size_MHz": 7.67, "highest_NQR_line_MHz": 2.15}, "Co": {"Vzz_1e21_V_per_m2": -1.85, "asymmetry": 0.71, "isotope": "59Co", "quadrupole_coupling_size_MHz": 18.8, "highest_NQR_line_MHz": 3.81}, "Cl1": {"Vzz_1e21_V_per_m2": 8.28, "asymmetry": 0.29, "Vzz_axis": "along c", "isotope": "35Cl", "quadrupole_coupling_size_MHz": 16.4, "highest_NQR_line_MHz": 8.3}, "Cl2": {"Vzz_1e21_V_per_m2": 9.4, "asymmetry": 0.41, "Vzz_axis": "at 16° to its shortest bond (to Co)", "isotope": "35Cl", "quadrupole_coupling_size_MHz": 18.6, "highest_NQR_line_MHz": 9.55}, "Cl3": {"Vzz_1e21_V_per_m2": 10.1, "asymmetry": 0.25, "Vzz_axis": "towards a neighbouring Co", "isotope": "35Cl", "quadrupole_coupling_size_MHz": 20.0, "highest_NQR_line_MHz": 10.1}}}, "ground_state": {"method": "r²SCAN+U+rVV10", "program": "dft", "energy_above_hull_meV_per_atom": 44, "magnetic_order": "antiferromagnetic"}, "notes_on_the_results": {"notes": ["By Löwdin's projections, Cl1's p orbital along the axis of Vzz holds 1.86 electrons, and the two across it 1.96 each on average; Cl2's p orbital along the axis of Vzz holds 1.81 electrons, and the two across it 1.94 each on average; Cl3's p orbital along the axis of Vzz holds 1.80 electrons, and the two across it 1.95 each on average. These counts move charge from anions to cations, so they compare only between sites with like neighbours, and to about 0.03 electron. In our tests an imbalance of under 0.2 electron followed the gradient poorly.", "The remaining notes are on the crystal's structure and ground state.", "The electrons with a U may settle in several states, and this is the lowest that a search found in this cell."]}, "run_times": {"this_property": ["r²SCAN+U+rVV10 single point with electric field gradients (32 atoms, 48 k-points, spin-polarised): 48 s on 16 vCPUs (Intel Xeon).", "r²SCAN+U+rVV10 single point (32 atoms, 48 k-points, spin-polarised): 1.9 min on 16 vCPUs (Intel Xeon).", "Together these used 44 vCPU-minutes."]}}